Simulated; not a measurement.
{"formula": "In4AsP3", "space_group": "Amm2", "property": "refractive index and optical absorption", "method": {"name": "r²SCAN+rVV10 by independent particles, moved to HSE06's gap, without excitons, local fields, phonons or spin–orbit coupling", "program": "dft", "known_error": "In our tests on 54 crystals with direct gaps over 1.2 eV, it missed the refractive index measured below the gap by 3% on average, while Abbe numbers were about a quarter too high, and absorption near the edge was often only half the measured."}, "notes": ["The onsets share the error of HSE06's gap. In our tests on 150 semiconductors to which it gave 1 to 4 eV, HSE06 missed the measured gap by 0.3 eV on average, and was up to about 1 eV too narrow in ionic ones."], "caution": "Some of these results are doubtful; see the notes after them.", "structure": {"cell": {"a": 4.196, "b": 8.392, "c": 11.87}, "sites": [["In", "2a", 0, 0, 0], ["In", "2a", 0, 0, 0.4954], ["In", "4e", 0.5, 0.2456, 0.2437], ["As", "2b", 0.5, 0, 0.8704], ["P", "2b", 0.5, 0, 0.371], ["P", "4d", 0, 0.2493, 0.6208]], "relaxed_in": "r²SCAN+rVV10", "starting_structure": "a calculated one from the Materials Project"}, "values": {"refractive_index_at_long_wavelengths": 3.11, "electronic_permittivity": 9.68, "refractive_index_at_589_nm": 3.5, "refractive_index_at_589_nm_by_polarisation": {"along a": 3.51, "along b": 3.5, "along c": 3.5}, "birefringence_at_long_wavelengths": 0.002, "birefringence_at_589_nm": 0.01, "abbe_number": null, "onset_of_direct_absorption_at_1_per_μm_eV": 1.17, "onset_above_band_gap_eV": 0.07, "onset_of_direct_absorption_at_10_per_μm_eV": 2.5, "direct_absorption_at_589_nm_per_μm": 6.0, "efficiency_of_an_ideal_solar_cell_0.5_μm_thick_by_direct_absorption_percent": 30.1}, "ground_state": {"method": "r²SCAN+rVV10", "program": "dft", "energy_above_hull_meV_per_atom": 4, "magnetic_order": "none"}, "notes_on_the_results": {"notes": ["Every transition is moved up by 0.34 eV, which makes the least direct gap 1.11 eV, as in HSE06. That is also its band gap.", "The transition across r²SCAN+rVV10's least direct gap, at Γ, is allowed: its Kane energy 2|p|²/m is 13 eV, as a mean over polarisations. That is summed over the 3 transitions within about 0.03 eV of the lowest.", "The polarisations' onsets lie close together: their spread, from where one reaches 1 per μm to where all do, is 0.04 eV.", "Up to 8 eV, the mean ε₂, smoothed, has peaks of 11 at 3.1 eV, 26 at 4.8 eV and 11 at 6.2 eV.", "Light of 589 nm lies above the direct gap, so the index there is the real part of a complex one, which we haven't tested and which can change fast with the wavelength. The mean index rises by 0.3423 from 656 to 486 nm, for an Abbe number of 7.3, which doesn't count, since the crystal absorbs at or near those wavelengths.", "Sunlight (AM1.5G) offers 44.1 mA/cm² above the band gap of 1.11 eV, of which a film 500 nm thick on a mirror, with no reflection at its front, absorbs 40.3. With only the radiative loss of a perfect absorber with that gap, a film's efficiency would be 30.1%.", "Spin–orbit coupling, which is left out, narrows the band gap by 0.05 eV, and may move the onsets by as much.", "The remaining notes are on the crystal's structure and ground state.", "At its size, the gap in r²SCAN+rVV10 is typically 20 to 40% too narrow, by our tests, and can be under half the real one."]}, "run_times": {"this_property": ["HSE06 single point with band energies (8 atoms, 105 k-points, bands at 1 k-point): 60 s on 16 vCPUs (AMD EPYC).", "r²SCAN+rVV10 single point with independent-particle optics, 2 runs (8 atoms, 144 k-points): 14 s (1 k-point for the optics, 13 empty bands) and 2.6 min (39 empty bands) on 4 vCPUs (AMD EPYC).", "Together these used 27 vCPU-minutes."]}}